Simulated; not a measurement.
{"property": "core-level binding energies and their shifts (XPS)", "surface": "hydroxylated α-Al₂O₃(0001), with 15.3 bridging OH per nm²", "species": "What this step leaves on the surface.", "step": "Condensation, on hydroxylated α-Al₂O₃(0001), with 15.3 bridging OH per nm²: first HfCl₄ binds at O–H and loses Cl as HCl; then H₂O replaces the grafted group's Cl with OH, releasing HCl (three times); and in this step the grafted group loses OH as H₂O to another O–H", "equation": "O–H* + O–Hf(OH)₃* → (O)₂Hf(OH)₂* + H₂O", "notation": "A star marks what is bound to the surface. The atoms before a grafted atom count the surface's hydrogens that its ligands have taken, and it may be bonded to more.", "molecules": ["HfCl₄, hafnium tetrachloride", "H₂O, water"], "structure_from": "r²SCAN+rVV10 in our DFT code relaxed it, after a search with a learned potential. Nothing here shows that the step occurs, and the product may have lower forms.", "series": ["Core levels after a step on several surfaces: first HfCl₄ binds at X–H and loses Cl as HCl; then H₂O replaces the grafted group's Cl with OH, releasing HCl (three times); and in this step the grafted group loses OH as H₂O to another X–H, changing the surface", "Core levels after a step on hydroxylated α-Al₂O₃(0001), with 15.3 bridging OH per nm²: first MCl₄ binds at O–H and loses Cl as HCl; then H₂O replaces the grafted group's Cl with OH, releasing HCl (three times); and in this step the grafted group loses OH as H₂O to another O–H, changing the central atom M"], "slab": "The slab was cut from the bulk crystal, with 4 Al–O₃–Al layers, of which the lowest is held. Each outer Al was replaced by three H. Its back is bare and relaxed. Here its cell has 49 Al, 86 O, 21 H and Hf in all, on 1.37 nm², which makes 0.73 of the added species per nm².", "definition": "A binding energy is the energy that takes one electron out of that atom's core shell, with the other electrons relaxed and the nuclei held, as in the main line of an X-ray photoelectron spectrum (XPS). It counts from the clean face's vacuum level, with the substrate's own lines held where they are on the clean face, as spectra are aligned in practice. A measured spectrum counts from the sample's Fermi level, and so lies several eV lower, so it's the distances between the lines here, the substrate's included, that compare with one. A shift is this line less the other, so that a positive one is a higher binding energy. Its initial-state part is the change in the depth of the shell's Kohn–Sham level without a hole, and its final-state part is the rest, which is negative where the hole is better screened. Satellites, multiplets and vibrations are left out.", "method": "Plane-wave PAW DFT in VASP 6.6.1, in r²SCAN, HSE06 and PBEsol, all on that one structure, with a cutoff of 450 eV, real-space projectors, Gaussian smearing of 0.05 eV, the Γ point, and the Coulomb kernel cut off across the vacuum. The PAW files are Al_GW, O, H and Hf_sv_GW. Each energy is the difference of two self-consistent total energies, with and without the hole (ΔSCF). The hole is spherical and has no spin, and the rest of the core is frozen. The runs have no spin. The electron leaves the slab. Our own classical correction turns the thin slab, with a hole in every cell, into a thick solid with one hole. It treats the hole as a charge in a layered dielectric (after Komsa and Pasquarello, Phys. Rev. Lett. 110, 095505, 2013), whose permittivity is the slab's own answer to a field in r²SCAN. With a hole the bands' fillings are held, with few or no empty bands, so VASP's warnings of too few bands and of their order are expected. The energy is minimised until a step gains under 3 meV, or for at most 16 steps (twice, if those still gain over 30), in PBEsol from the ground state's orbitals, and then in each other functional from the last one's. That aims at the state which grows out of the ground state, though where the hole pulls an empty level down, electrons can drift into it. Charges are Bader's, from critic2, and count the hole's own. They're only a rough guide to a shift, since a hole makes its atom's basin swell, and the border between two atoms of one element moves easily. So a species' gain of Bader electrons overstates what the hole draws from the slab, most of all where its atom is bonded to the surface. A bond here is a distance within about 0.4 Å of the sum of two covalent radii.", "scale": "The calculation gives only differences, so each functional is made to match one measured line of each element, which no shift depends on: Hf 4f7/2 at 14.2 eV from the Fermi level in hafnium (as given by the X-Ray Data Booklet), with HSE06 made to match r²SCAN on HfCl4 gas instead; O 1s at 539.9 eV in H2O gas (as given by Ozaki et al., 2016); Al 2p3/2 at 72.7 eV from the Fermi level in aluminium (as given by Preobrajenski et al., 2021), with HSE06 made to match r²SCAN on AlCl3 gas instead. ", "known_errors": "Our lab check was on OH, water and small molecules on oxides, half of them on TiO₂. r²SCAN missed 14 measured shifts between two lines of one element in one sample by 0.30 eV on average, or 11% of their mean size (HSE06 by 0.31 eV and PBEsol by 0.29 eV), and by 1.1 at most, and had the right sign in 14 of the 14 of 0.2 eV or more. It missed 4 distances between lines of unlike elements by 0.34 eV on average, or 0.16% (HSE06 by 0.26 eV and PBEsol by 0.53 eV), and by 0.5 at most. That met our own marks. It had no case like this one, with such a species on this sort of substrate, so these values' errors may be larger. A transition metal's own line in a compound is less sure: r²SCAN missed 6 measured shifts of Ti, Cr, Fe and Co between gases by 0.45 eV on average, or 18% (HSE06 by 0.30 eV). The scale of Hf and Al is set in a metallic crystal, and carries over to other materials less well. On such scales r²SCAN's binding energies of gases were off from measurements by -0.1 to +0.1 eV for Sn, -1.2 to -0.3 eV for Ti, -1.1 to -0.3 eV for Cr, +0.3 to +0.4 eV for Fe and +0.2 to +0.9 eV for Co (at most 0.3%), and no other element was tested. A distance between such a line and another element's has that error too, and shifts between like compounds should be surer. On the molecules by which we chose the PAW files, r²SCAN's shifts differed on average from those of all-electron PySCF, whose whole core relaxes, by 0.04 eV for Hf (2%; 3 molecules; 0.25 eV in the final-state part alone), 0.03 eV for O (2%; 8 molecules; 0.05 eV in the final-state part alone) and 0.15 eV for Al (6%; 6 molecules; 0.09 eV in the final-state part alone). In tests on a few insulators and semiconductors, a line moved by 0.03 eV on average and 0.16 at most with the holes twice as far apart, at the same coverage (21 holes, in PBEsol); by 0.03 eV on average and 0.10 at most with a thicker slab (9 holes, in PBEsol); by 0.01 eV on average and 0.08 at most with a finer k-mesh (15 holes, in PBEsol); by 0.03 eV on average and 0.13 at most with a cutoff of 600 eV and exact projectors (9 holes, in r²SCAN). Between our thin slabs of one compound, the distance of the substrate's own lines from each other varies by up to about 0.4 eV (0.7 in SrTiO₃). No shift of a surface species from a free molecule was checked against measurements, and such a one also has the error of the face's vacuum level. The lines are for this coverage, and include the field of the species in the other cells. In three PBEsol tests outside metals, a quarter of the coverage moved a line by 0.14 to 0.37 eV, or 14 to 27% of the species' change to the vacuum level. A line also depends on its structure: bonds 0.02 Å shorter moved one molecule's Hf 4f by 0.22 eV.", "substrate": {"about": "Its own lines are of a hole on one atom near the clean slab's middle, which is only 4 Å under its outermost atoms, moved by their initial-state shifts to the mean of that element's atoms there.", "binding_energy_eV": {"Al 2p3/2": {"r²SCAN": 77.52, "HSE06": 77.42, "PBEsol": 77.28}, "O 1s": {"r²SCAN": 534.24, "HSE06": 534.16, "PBEsol": 534.34}}, "standard_deviation_of_those_atoms'_levels_in_r²SCAN_eV": {"Al": 0.13, "O": 0.04}, "electronic_permittivity_in_the_slab's_middle_in_r²SCAN": 3.1, "change_of_the_vacuum_level_from_the_clean_face's_in_r²SCAN_eV": 0.09}, "lines": [{"line": "Hf 4f7/2", "atom": "Hf1", "which_is": "Hf in H2HfO2, bonded to 2 O, and to 3 O of the surface", "atoms_like_it_with_itself": 1, "bond_lengths_ang": {"O": [2.01, 2.04], "surface O": [1.93, 1.94, 2.24]}, "height_over_the_clean_face's_outermost_heavy_atom_ang": 1.1, "binding_energy_eV": {"r²SCAN": 20.35, "HSE06": 20.33, "PBEsol": 20.01}, "shifts": [{"from": "free HfCl4's Hf bonded to 4 Cl", "eV": {"r²SCAN": -3.92, "HSE06": -3.94, "PBEsol": -3.88}, "initial-state_part_in_r²SCAN_eV": -3.4, "final-state_part_in_r²SCAN_eV": -0.52}], "in_r²SCAN": {"bader_charge_without_and_with_the_hole_e": [2.61, 2.77], "species'_gain_of_bader_electrons_with_the_hole": 0.55, "correction_for_the_hole's_images_already_included_eV": 2.3}}, {"line": "O 1s", "atom": "O2", "which_is": "O in H2HfO2, bonded to H and Hf", "atoms_like_it_with_itself": 2, "bond_lengths_ang": {"H": [0.96], "Hf": [2.04]}, "height_over_the_clean_face's_outermost_heavy_atom_ang": 2.5, "binding_energy_eV": {"r²SCAN": 535.63, "HSE06": 535.6, "PBEsol": 535.65}, "shifts": [{"from": "the substrate's own line", "eV": {"r²SCAN": 1.39, "HSE06": 1.44, "PBEsol": 1.31}, "initial-state_part_in_r²SCAN_eV": 0.71, "final-state_part_in_r²SCAN_eV": 0.68}, {"from": "free H2O's O bonded to 2 H", "eV": {"r²SCAN": -4.27, "HSE06": -4.3, "PBEsol": -4.25}, "initial-state_part_in_r²SCAN_eV": -1.61, "final-state_part_in_r²SCAN_eV": -2.66}], "in_r²SCAN": {"bader_charge_without_and_with_the_hole_e": [-1.35, -0.8], "species'_gain_of_bader_electrons_with_the_hole": 0.24, "range_of_the_like_atoms'_initial-state_shifts_from_this_one_eV": [0.0, 0.33], "correction_for_the_hole's_images_already_included_eV": 2.5}}, {"line": "O 1s", "atom": "O3", "which_is": "surface O bonded to H and 2 Al, and to Hf of the species", "atoms_like_it_with_itself": 1, "bond_lengths_ang": {"H": [0.97], "Al": [1.87, 2.04], "species Hf": [2.24]}, "height_over_the_clean_face's_outermost_heavy_atom_ang": 0.0, "binding_energy_eV": {"r²SCAN": 536.42, "HSE06": 536.38, "PBEsol": 536.4}, "shifts": [{"from": "the substrate's own line", "eV": {"r²SCAN": 2.18, "HSE06": 2.22, "PBEsol": 2.06}, "initial-state_part_in_r²SCAN_eV": 1.55, "final-state_part_in_r²SCAN_eV": 0.63}], "in_r²SCAN": {"bader_charge_without_and_with_the_hole_e": [-1.46, null], "correction_for_the_hole's_images_already_included_eV": 2.21}}, {"line": "O 1s", "atom": "O4", "which_is": "surface O bonded to 2 Al, and to Hf of the species", "atoms_like_it_with_itself": 2, "bond_lengths_ang": {"Al": [1.81, 1.88], "species Hf": [1.94]}, "height_over_the_clean_face's_outermost_heavy_atom_ang": 0.0, "binding_energy_eV": {"r²SCAN": 534.08, "HSE06": 534.03, "PBEsol": 534.21}, "shifts": [{"from": "the substrate's own line", "eV": {"r²SCAN": -0.16, "HSE06": -0.13, "PBEsol": -0.13}, "initial-state_part_in_r²SCAN_eV": -0.19, "final-state_part_in_r²SCAN_eV": 0.03}], "in_r²SCAN": {"bader_charge_without_and_with_the_hole_e": [-1.46, -0.85], "range_of_the_like_atoms'_initial-state_shifts_from_this_one_eV": [0.0, 0.34], "correction_for_the_hole's_images_already_included_eV": 2.21}}], "agreement_of_the_functionals": {"shifts_whose_sign_they_agree_on": 5, "shifts_whose_sign_they_disagree_on": 0, "their_mean_span": "0.09 eV, or 4% of the shifts' mean size"}, "clean_face's_top_atoms'_binding_energies_in_r²SCAN_eV": ["O bonded to H and 2 Al, 0.0 Å deep: 535.89", "O bonded to 4 Al, 2.2 Å deep: 534.48"], "structure": {"about": "In Å, with z along the outward normal. The atoms with lines are numbered, and the rest of the species and the slab's nearest atoms follow.", "cell_ang": [[12.576, 0.0, 0.0], [-6.288, 10.891, 0.0], [0.0, 0.0, 21.0]], "atoms": ["Hf1 0.00 0.00 0.00", "O2 1.20 -0.93 1.36", "O3 1.86 -0.64 -1.07", "O4 0.02 1.58 -1.14", "O -1.43 0.57 1.29", "H -1.58 0.50 2.23", "H 1.09 -0.98 2.31", "H 2.34 -1.01 -0.31", "Al -1.49 1.99 -2.05", "Al 2.99 0.49 -2.05", "Al 1.18 2.53 -2.27", "H -2.56 0.77 -0.20", "O -1.03 -1.19 -1.11", "Al 2.09 -2.18 -2.39", "H 1.14 -2.91 -0.25", "O -0.40 2.95 -3.27", "O 2.58 1.96 -1.12", "O 3.46 -2.67 -1.14", "O 0.96 4.01 -1.13", "O 3.26 -1.00 -3.27", "O 0.93 -3.11 -1.17", "O 1.60 0.91 -3.26", "O -1.25 0.54 -3.29", "O 4.50 -0.02 -1.18", "O -1.90 3.51 -1.12", "H 0.04 4.31 -1.04", "O -2.64 0.87 -1.16", "H 4.22 -2.07 -1.11", "O 0.51 -1.71 -3.27", "H -2.22 3.25 -0.26", "H 4.64 0.25 -0.27"]}, "run_times": ["the ground state of a slab in VASP, in PBEsol and then r²SCAN and then HSE06, with its answer to a field (157 atoms): 2,023 s on 16 vCPUs (Intel Xeon).", "a core hole of a slab in VASP, in PBEsol and then r²SCAN and then HSE06, 4 runs (157 atoms): 1,264 to 2,144 s each on 16 vCPUs (AMD EPYC, Intel Xeon)."]}